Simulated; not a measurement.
{"formula": "Rb3ZnH5", "space_group": "I4/mcm", "property": "band gap", "method": {"name": "HSE06, without phonons or spin–orbit coupling, but for the values that name the coupling", "program": "dft"}, "notes": ["HSE06's band edges were sought on its k-mesh, at points where the ground state's bands lie at or near their edges, and where its own levels pointed to a narrower gap. So a place that symmetry doesn't fix is usually taken from those bands, and is only rough.", "Coordinates of k are in the reciprocal axes of the conventional cell."], "values": {"band_gap_eV": 4.32, "gap_type": "indirect", "valence_top_at": "Γ", "conduction_bottom_at": "near k = (0.22, 0, 0)", "least_direct_gap_eV": 4.39, "least_direct_gap_at": "near k = (0.06, 0.06, 0)", "band_gap_with_spin_orbit_eV": 4.32}, "structure": {"cell": {"a": 7.833, "c": 11.616}, "sites": [["Rb", "4a", 0, 0, 0.25], ["Rb", "8h", 0.1787, 0.6787, 0], ["Zn", "4b", 0, 0.5, 0.25], ["H", "4c", 0, 0, 0], ["H", "16l", 0.1201, 0.6201, 0.334]], "relaxed_in": "r²SCAN", "starting_structure": "a calculated one from the Materials Project"}, "ground_state": {"method": "r²SCAN", "program": "dft", "energy_above_hull_meV_per_atom": 0, "band_gap_eV": 3.73, "magnetic_order": "none"}, "notes_on_the_results": {"notes": ["At their nearest, the two edges' k-points lie 0.18 Å⁻¹ apart.", "Spin–orbit coupling doesn't change the gap in r²SCAN on this structure, and so is taken not to change HSE06's."], "on_the_method": {"known_error": "In our tests on crystals other than halides to which it gave 4 to 6 eV, HSE06 missed 14 measured band gaps by 0.4 eV on average, nearly always too narrow, and 28 edges of absorption by as much, either way."}}, "run_times": {"this_property": ["HSE06 single point with band energies (18 atoms, 16 k-points, bands at 2 k-points): 11 s on 16 vCPUs (Intel Xeon).", "r²SCAN+SOC single point with band energies (18 atoms, 3×3×3 k-mesh, with a search for the band edges over many further k-points): 10 s on 16 vCPUs (AMD EPYC).", "Together these used 5.6 vCPU-minutes.", "Of these, the runs added for a study of the band edges with spin–orbit coupling (methods run: r²SCAN+SOC) used 2.7 vCPU-minutes.", "A calculation may also rest on runs that weren't added for it."]}}